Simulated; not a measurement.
{"series": "MoOF4* + H* → MoOF3* + HF* on Mo(110)", "what_changes": "the layer that covers the face", "about": "These values are gathered from the members' own records, and the series may have further members that aren't given here. A pair of members is compared in the methods that have both. The methods disagree on it if two put it in opposite orders, each by more than any stated margin, and it's otherwise too close to tell if one is within that margin. Signs are counted likewise. A percentage is null where the mean size is within the margin. Agreement between methods doesn't show that they're right.", "quantities": [{"quantity": "the top above the reactants, in eV", "methods_and_checks": ["Plane-wave PAW DFT. rev-vdW-DF2 made the structures and vibrations, from starts that learned potentials proposed, and r²SCAN+rVV10, optB88-vdW and RPBE are single points on those structures. optB88-vdW is close kin to rev-vdW-DF2, so their agreement shows little. RPBE has no dispersion, so it binds large fragments too weakly, to the slab and to each other. A star marks what is adsorbed. Energies are electronic, with no zero-point energy unless they say so. PET-MAD ran with D3 dispersion. A covered cell keeps its whole layer, and no barrier to getting through that is counted. Against 15 barriers of small molecules on Ru, Rh, Ir and NiAl, derived from measurements (three are those of functionals that match molecular beams, one of them RPBE), the mean absolute error was 0.41 eV (46% of the mean size) in rev-vdW-DF2, 0.50 (55%) in r²SCAN+rVV10, 0.35 (39%) in optB88-vdW and 0.16 (18%) in RPBE. On average rev-vdW-DF2 put the 7 from the gas 0.56 eV (77%) too low, the 5 splittings on the surface 0.29 eV (31%) too low and the 3 recombinations 0.28 eV (22%) too high. In rev-vdW-DF2, 29 differences between them of over 0.2 eV (0.87 on average) were 58% off, and 86% had the right sign. So rev-vdW-DF2 missed our pass mark (0.2 eV and 25%, with differences under 50% off and 85% right in sign). RPBE met it. Trends between faces are barely tested. No measured case had a halogen, a precursor or a large ligand, or was on Mo or a silicide. That check is of clean faces. Among spectators only two values were checked, water's binding among O on Ru and CO's barrier to burning among O on Rh (with 0.44 of a layer, against the measured 0.5), and the mean absolute error was 0.18 eV (20% of the mean size) in rev-vdW-DF2, 0.33 (37%) in r²SCAN+rVV10, 0.18 (21%) in optB88-vdW and 0.27 (30%) in RPBE. These are too few for a pass."], "members": [{"member": "none", "rev-vdW-DF2": 1.47, "r²SCAN+rVV10": 1.57, "optB88-vdW": 1.52, "RPBE": 1.54}, {"member": "H*, 12 in the cell, or 10.7 a nm²", "note": "Its own record lists doubts.", "rev-vdW-DF2": 1.68, "r²SCAN+rVV10": 1.77, "optB88-vdW": 1.72, "RPBE": 1.75}], "agreement": {"margin": 0.05, "all methods but RPBE": {"on_each_member's_sign": {"agree": 2, "disagree": 0}, "on_each_pair's_order": {"agree": 1, "disagree": 0}}, "all methods": {"on_each_member's_sign": {"agree": 2, "disagree": 0}, "on_each_pair's_order": {"agree": 1, "disagree": 0}}, "r²SCAN+rVV10 against rev-vdW-DF2": {"on_each_member's_sign": {"agree": 2, "disagree": 0}, "on_each_pair's_order": {"agree": 1, "disagree": 0}, "mean_difference": 0.095, "mean_absolute_difference_as_percent_of_the_mean_size": 6.0, "mean_absolute_difference_in_changes_between_members_as_percent_of_their_mean_size": 4.8}, "optB88-vdW against rev-vdW-DF2": {"on_each_member's_sign": {"agree": 2, "disagree": 0}, "on_each_pair's_order": {"agree": 1, "disagree": 0}, "mean_difference": 0.045, "mean_absolute_difference_as_percent_of_the_mean_size": 2.9, "mean_absolute_difference_in_changes_between_members_as_percent_of_their_mean_size": 4.8}, "RPBE against rev-vdW-DF2": {"on_each_member's_sign": {"agree": 2, "disagree": 0}, "on_each_pair's_order": {"agree": 1, "disagree": 0}, "mean_difference": 0.07, "mean_absolute_difference_as_percent_of_the_mean_size": 4.4, "mean_absolute_difference_in_changes_between_members_as_percent_of_their_mean_size": 0.0}}}]}